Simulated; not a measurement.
{"formula": "Ba3Sn4Bi", "space_group": "I4/mcm", "property": "relaxed structure and formation energy", "method": {"name": "r²SCAN", "program": "our DFT code", "known_error": "On alloys and other crystals with few anions or none in our tests, it missed measured formation enthalpies by 0.05 eV per atom and volumes by 1.5% on average. Its competing phases and elements may have used any of our builds. Put on one zero, their energies agreed within 0.13 meV per atom in nine of ten, but about one magnetic run in fifty ended in another state."}, "notes": ["A learned potential took the relaxation's first steps, and DFT finished it. No distortion of lower symmetry was looked for, except any that an order of spins or orbitals brings, so the crystal may be unstable against one.", "The values with spin–orbit coupling rest on a further run, with no atom moved. All the others leave it out. In our tests on six compounds, our DFT code and VASP differed by 0.01 eV per atom on average in the coupling's effect on the formation energy.", "The hull is built from a list of measured and predicted phases of these elements, in the same method. Most of those were relaxed by a learned potential and then loosely by DFT, which in a few left the potential's cell as it was.", "Without spin–orbit coupling, which lowers free atoms of Tl, Pb, Bi and Po, the cohesive energy is too high.", "The states at the Fermi level are averaged over about 0.1 eV.", "A label such as Ba1 counts that element's sites, in the structure's order.", "The formation energy is relative to bcc Ba, grey Sn and rhombohedral Bi.", "Our list of phases has no other structure of this formula, so none was compared.", "The relaxed crystal is itself among the listed phases, one from the Materials Project.", "r²SCAN puts grey tin, the reference for Sn, about 0.1 eV per atom too far below white tin, the metal (against the real difference in Mehl et al., arXiv:2010.07168). So a metal's formation energy can be about 0.1 eV too high for each Sn atom, as our fit to measured intermetallics also finds, with a wide scatter. That changes its energy above the hull only where elemental Sn is a competing phase."], "structure": {"cell": {"a": 9.287, "c": 13.468}, "sites": [["Ba", "4a", 0, 0, 0.25], ["Ba", "8h", 0.1627, 0.6627, 0], ["Sn", "16l", 0.1419, 0.6419, 0.3026], ["Bi", "4c", 0, 0, 0]], "relaxed_in": "r²SCAN", "before_relaxation": {"source": "a calculated one from the Materials Project", "space_group": "I4/mcm", "cell": {"a": 9.366, "c": 13.458}, "sites": [["Ba", "4a", 0, 0, 0.25], ["Ba", "8h", 0.1643, 0.6643, 0], ["Sn", "16l", 0.1387, 0.6387, 0.3078], ["Bi", "4c", 0, 0, 0]]}}, "values": {"formation_energy_eV_per_atom": -0.77, "energy_above_hull_meV_per_atom": 25, "cohesive_energy_eV_per_atom": 3.45, "band_gap_eV": 0.0, "states_at_fermi_level_per_eV_per_atom": 0.58, "unenhanced_sommerfeld_coefficient_mJ_per_K2_per_mol_of_atoms": 1.37, "density_g_per_cm3": 6.27, "volume_Å3_per_atom": 36.3, "magnetic_order": "none", "formation_energy_with_spin_orbit_eV_per_atom": -0.787, "band_gap_with_spin_orbit_eV": 0.0, "states_at_fermi_level_with_spin_orbit_per_eV_per_atom": 0.55, "dimensions_of_bonding": 3, "is_polar": false, "nearest_neighbours_Å": {"Sn–Sn": 2.99, "Ba–Bi": 3.37}, "neighbours": {"Ba1": "2 Bi at 3.37 Å and 8 Sn at 3.65 Å", "Ba2": "2 Bi at 3.48 Å, 8 Sn (2 at 3.70, 4 at 3.89 and 2 at 4.08 Å) and 1 Ba at 4.27 Å", "Sn": "3 Sn (2 at 2.99 and 1 at 3.17 Å) and 6 Ba at 3.65 to 4.08 Å [1 more Sn at 3.73 Å]", "Bi": "6 Ba (2 at 3.37 and 4 at 3.48 Å) [octahedron]"}, "lowest_mixture_of_other_formulas": [{"formula": "BaSn2", "space_group": "P-3m1", "share_of_atoms": 0.75, "formation_energy_eV_per_atom": -0.696, "structure_is_from": "the Materials Project"}, {"formula": "Ba5Bi4", "space_group": "Cmce", "share_of_atoms": 0.161, "formation_energy_eV_per_atom": -1.181, "structure_is_by_analogy": true}, {"formula": "Ba2Bi3", "space_group": "Immm", "share_of_atoms": 0.089, "formation_energy_eV_per_atom": -0.936, "structure_is_from": "the Materials Project"}], "energy_above_that_mixture_meV_per_atom": 25}, "notes_on_the_results": {"notes": ["No lower state came from starting with parallel or opposed spins."]}, "run_times": {"relaxation_and_ground_state": ["The learned potential PET-MAD, first guess at the structure, which DFT may not use (16 atoms): 11 s on 4 vCPUs (AMD EPYC).", "Our DFT code, r²SCAN single point, 3 runs (16 atoms): from 21 s (16 k-points, spin-polarised) to 24 s (4×4×4 k-mesh, light settings) on 4 vCPUs (AMD EPYC), summing to 67 s.", "Our DFT code, r²SCAN single point, 6 runs (spin-polarised, light settings): from 7 s (16 atoms, 75 k-points) to 18 s (32 atoms, 32 k-points) on 16 vCPUs (AMD EPYC), summing to 76 s.", "Our DFT code, r²SCAN relaxation, 2 runs (16 atoms): 18 s (75 k-points, 6 steps) and 21 s (200 k-points, 4 steps) on 16 vCPUs (AMD EPYC).", "Our DFT code, r²SCAN single point with band energies (16 atoms, 75 k-points, bands at 59 k-points): 19 s on 16 vCPUs (AMD EPYC).", "Our DFT code, r²SCAN single point with density of states (16 atoms, 75 k-points, 600-point k-mesh for the density of states): 21 s on 16 vCPUs (AMD EPYC).", "Our DFT code, r²SCAN+SOC single point with density of states (16 atoms, 75 k-points, 600-point k-mesh for the density of states): 41 s on 16 vCPUs (AMD EPYC).", "Together these used 57 vCPU-minutes."]}}